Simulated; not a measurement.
{"formula": "LuNi2B2C", "space_group": "I4/mmm", "property": "the elastic constants, and the bulk, shear and Young's moduli", "method": {"name": "small strains, starting from the crystal as relaxed in r²SCAN+rVV10", "program": "our DFT code", "run_in": "r²SCAN+rVV10", "as_run": ["Our DFT code strained the relaxed crystal, in r²SCAN+rVV10."], "in_general": "The cell is strained slightly along each independent direction, its atoms are relaxed, and the elastic constants are read from the stresses, in the ground state's own method and magnetic order. The moduli are Hill's means for a dense polycrystal at 0 K. They say how a perfect crystal gives at first, and nothing of when it yields or breaks. Our DFT code, VASP or ABINIT gives the forces and stresses, and our own scripts fit the constants to them. Outside our DFT code they also relax the atoms, and they correct VASP's stress for its cutoff."}, "notes": ["Our DFT code strained the relaxed crystal, in r²SCAN+rVV10."], "values": {"bulk_modulus_in_GPa": 208, "shear_modulus_in_GPa": 85, "Young's_modulus_in_GPa": 224}, "structure": {"cell": {"a": 3.431, "c": 10.523}, "sites": [["Lu", "2a", 0, 0, 0], ["Ni", "4d", 0, 0.5, 0.25], ["B", "4e", 0, 0, 0.3587], ["C", "2b", 0, 0, 0.5]], "relaxed_in": "r²SCAN+rVV10", "starting_structure": "a calculated one from the Materials Project"}, "notes_on_the_results": {"notes": ["Elastic constants in GPa (atoms relaxed under strains of about 2%, x along a and y in the plane of a and b): C₁₁ = 310, C₁₂ = 179, C₁₃ = 139, C₃₃ = 341, C₄₄ = 62.4, C₆₆ = 160.", "A polycrystal, by Hill's mean: bulk modulus 208 GPa, shear modulus 84.8 GPa, Young's modulus 224 GPa, Poisson's ratio 0.32."]}, "run_times": {"this_calculation": ["Our DFT code, r²SCAN+rVV10 relaxation in a fixed cell for the elastic constants, 4 runs (6 atoms, 20×20×20 k-mesh): from 76 s to 4.7 min (both of those: 4 steps) on 16 vCPUs, summing to 9.7 min."]}}